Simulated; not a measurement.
{"formula": "LiHgPd2F8", "space_group": "C2/m", "property": "effective masses", "method": {"name": "r²SCAN without spin–orbit coupling or phonons, as the bare bands' conductivity masses, averaged over each edge's carriers at 300 K", "program": "The DFT code and BoltzTraP2 26.3.1"}, "notes": ["A carrier's mass is the harmonic mean over directions.", "The distance to the next band is the least at one k-point, among the states within 0.1 eV of the edge.", "The masses are averaged over magnetic domains.", "Spin–orbit coupling on its heavy atoms can change the masses markedly.", "The moments are held in their order, which a real crystal may have lost at 300 K. Another order, even of nearly the same energy, can halve or double a heavy mass.", "Values are capped at 50 mₑ. A heavier mass is only rough, and the interpolation's noise can make it far too light.", "The remaining notes are on the crystal's structure and ground state.", "r²SCAN can choose the wrong magnetic order, or give one to a crystal that really has none."], "caution": "Some of these results are doubtful; see the notes after them.", "structure": {"cell": {"a": 6.908, "b": 6.549, "c": 7.109, "beta": 94.3}, "sites": [["Li", "2a", 0, 0, 0], ["Hg", "2c", 0, 0, 0.5], ["Pd", "4i", 0.4899, 0, 0.2347], ["F", "4i", 0.2973, 0, 0.0184], ["F", "4i", 0.3269, 0, 0.5346], ["F", "8j", 0.0071, 0.1998, 0.7702]], "relaxed_in": "r²SCAN", "starting_structure": "a calculated one from the Alexandria database"}, "values": {"electron_mass_mₑ": 4.5, "electron_masses_by_direction_mₑ": {"along c": 1.6, "along b": "over 50", "normal to the bc plane": "over 50"}, "electron_density_of_states_mass_mₑ": 8.2, "effective_density_of_conduction_states_at_300_K_per_cm3": 5.9e+20, "distance_to_the_next_conduction_band_of_its_spin_eV": 0.54, "hole_mass_mₑ": 9.6, "hole_masses_by_direction_mₑ": {"along c": 3.4, "normal to the bc plane": "over 50", "along b": "over 50"}, "hole_density_of_states_mass_mₑ": 14, "effective_density_of_valence_states_at_300_K_per_cm3": 1.3e+21, "distance_to_the_next_valence_band_of_its_spin_eV": 0.36}, "ground_state": {"method": "r²SCAN", "program": "dft", "energy_above_hull_meV_per_atom": 60, "magnetic_order": "antiferromagnetic", "kind_of_order_is_decided_in_this_method": false}, "notes_on_the_results": {"notes": ["Electrons: 1.58 mₑ along c, 57 along b and 69 normal to the bc plane, with a harmonic mean of 4.52. Their density-of-states mass, with all bands and valleys, is 8.20 mₑ. At the edge's own wavevector, the next band of its spin lies 0.71 eV higher. Among the states within 0.1 eV of the edge, that vertical distance falls to about 0.54 eV.", "Holes: 3.36 mₑ along c, 130 normal to the bc plane and 150 along b, with a harmonic mean of 9.61. Their density-of-states mass, with all bands and valleys, is 13.9 mₑ. At the edge's own wavevector, the next band of its spin lies 0.69 eV lower. Among the states within 0.1 eV of the edge, that vertical distance falls to about 0.36 eV.", "The gap of these bands, 0.26 eV, is well under HSE06's, 0.48, so their edges may be other states than the real ones, or have other shapes.", "The magnetic cell is twice as large as the crystal's primitive cell. That folds the bands, so the next band can be the same one, brought from another wavevector.", "The remaining notes are on the crystal's structure and ground state.", "The magnetic order is undecided, since the lowest states are too close to rank with confidence.", "The gap depends on the order: in r²SCAN and on the same k-points, another state, with a net moment of 1.0 μB per formula unit, has a gap that is 0.07 eV narrower.", "Without a U, the gap in r²SCAN of a compound with moments on an open d shell can be several times too narrow."], "on_the_method": {"known_error": "We have no test on magnets or on bands as narrow as its electrons' and holes', whose masses depend strongly on the functional, and whose real carriers often hop as small polarons."}}, "run_times": {"this_property": ["r²SCAN single point with band energies, 5 runs (24 atoms, 128 k-points, spin-polarised): from 55 s (bands at 288 k-points) to 1.7 min (bands at 320 k-points) on 16 vCPUs (Intel Xeon), summing to 6.6 min.", "BoltzTraP2, band interpolation and Boltzmann transport (24 atoms, 6 bands, 617 irreducible k-points): 5 s on 4 vCPUs (AMD EPYC).", "Together these used 1.8 vCPU-hours."]}}